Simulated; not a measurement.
{"formula": "Na2CeYO4", "space_group": "P2/m", "property": "Bader charges", "method": {"name": "r²SCAN+U (U = 1 eV on Ce), with Bader's analysis of the density", "program": "our DFT code", "known_error": "In our tests on over 100 crystals, our DFT code's and VASP's mean charges of an element differed by 0.01 e in the median, and by about 0.3 e at most, in perchlorates, where our DFT code's match a calculation with all the electrons."}, "notes": ["A Bader charge is not an oxidation state: in a salt it's usually smaller, and in an alloy it also counts how the atoms share the space.", "Our own script averages the atoms' charges, and gives any maximum of the density on a bond between two like atoms of a non-metal or metalloid to those atoms.", "The remaining notes are on the crystal's structure and ground state.", "In our tests on UO₂, CeO₂ and CeF₃, the gap in r²SCAN+U was about 1 to 3 eV too narrow (against the measured gaps in Chen and Kaltsoyannis, J. Phys. Chem. C 126, 11426, 2022; Lukens et al., Chemical Science, 2023; and Itoh et al., Journal of Luminescence, 2009).", "r²SCAN+U can choose the wrong magnetic order, or give one to a crystal that really has none."], "values": {"mean_charges_e": {"Na": 0.86, "Ce": 1.99, "Y": 2.16, "O": -1.47}, "mean_basin_volumes_Å3": {"Na": 8.8, "Ce": 17.9, "Y": 12.8, "O": 17.3}}, "structure": {"cell": {"a": 5.885, "b": 3.497, "c": 6.082, "beta": 110.22}, "sites": [["Na", "1a", 0, 0, 0], ["Na", "1f", 0, 0.5, 0.5], ["Ce", "1e", 0.5, 0.5, 0], ["Y", "1g", 0.5, 0, 0.5], ["O", "2m", 0.2825, 0, 0.7485], ["O", "2n", 0.2856, 0.5, 0.2712]], "relaxed_in": "r²SCAN+U (U = 1 eV on Ce)", "starting_structure": "a calculated one from the Alexandria database"}, "ground_state": {"method": "r²SCAN+U", "program": "our DFT code", "energy_above_hull_meV_per_atom": 37, "magnetic_order": "antiferromagnetic"}, "run_times": {"this_property": ["Our DFT code, r²SCAN+U single point with Bader charges (16 atoms, 180 k-points, spin-polarised): 32 s on 16 vCPUs (Intel Xeon)."]}}